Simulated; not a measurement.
{"formula": "CaMg2Sb2", "space_group": "P-3m1", "property": "band gap", "method": {"name": "HSE06, without phonons or spin–orbit coupling, but for the values that name the coupling", "program": "dft", "known_error": "In our tests on 150 semiconductors to which it gave 1 to 4 eV, HSE06 missed the measured gap by 0.3 eV on average, and was up to about 1 eV too narrow in ionic ones."}, "notes": ["The change that spin–orbit coupling makes to the gap is from HSE06 made self-consistent with it.", "In our tests on 16 gaps under 4 eV, HSE06 with the coupling was 0.2 eV narrower than measured on average, and it can be 1 eV narrower in an ionic crystal."], "structure": {"cell": {"a": 4.648, "c": 7.523}, "sites": [["Ca", "1a", 0, 0, 0], ["Mg", "2d", "1/3", "2/3", 0.3687], ["Sb", "2d", "1/3", "2/3", 0.7549]], "relaxed_in": "r²SCAN+rVV10", "starting_structure": "a measured one from the Crystallography Open Database"}, "values": {"band_gap_eV": 1.32, "gap_type": "indirect", "valence_top_at": "Γ", "conduction_bottom_at": "M", "least_direct_gap_eV": 2.06, "least_direct_gap_at": "Γ", "band_gap_with_spin_orbit_eV": 1.14, "least_direct_gap_with_spin_orbit_eV": 1.88}, "ground_state": {"method": "r²SCAN+rVV10", "program": "dft", "energy_above_hull_meV_per_atom": 0, "band_gap_eV": 1.13, "band_gap_with_spin_orbit_eV": 0.97, "magnetic_order": "none"}, "run_times": {"this_property": ["HSE06 single point with band energies (5 atoms, 144 k-points, bands at 1 k-point): 14 s on 16 vCPUs (AMD EPYC).", "HSE06 single point (5 atoms, 36 k-points): 5 s on 16 vCPUs (AMD EPYC).", "HSE06+SOC single point (5 atoms, 36 k-points): 17 s on 16 vCPUs (AMD EPYC).", "Together these used 9.6 vCPU-minutes."]}}